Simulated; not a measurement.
{"formula": "Ba3TaP4", "space_group": "Pnma", "property": "relaxed structure and formation energy", "method": {"name": "r²SCAN+rVV10", "program": "dft"}, "notes": ["A learned potential took the relaxation's first steps, and DFT finished it. No distortion of lower symmetry was looked for, except any that an order of spins or orbitals brings, so the crystal may be unstable against one.", "The values with spin–orbit coupling rest on a further run, with no atom moved. All the others leave it out.", "The hull is built from a list of measured and predicted phases of these elements, in the same method. Most of those were relaxed by a learned potential and then loosely by DFT, which in a few left the potential's cell as it was.", "In our tests the cohesive energies of 22 transition metals missed by 0.4 eV per atom on average, and a compound carries its elements' errors in proportion.", "The states at the Fermi level are averaged over about 0.1 eV.", "A label such as Ba1 counts that element's sites, in the structure's order.", "The formation energy is relative to bcc Ba, bcc Ta and black P (measured enthalpies usually start from red P or else from white P, which lies higher).", "Our list of phases has no other structure of this formula, so none was compared."], "structure": {"cell": {"a": 8.869, "b": 10.613, "c": 9.811}, "sites": [["Ba", "4c", 0.1547, 0.25, 0.0816], ["Ba", "8d", 0.0476, 0.5449, 0.3088], ["Ta", "4c", 0.2555, 0.25, 0.5253], ["P", "4c", 0.0183, 0.25, 0.4156], ["P", "4c", 0.2035, 0.25, 0.7581], ["P", "8d", 0.1292, 0.5465, 0.9841]], "relaxed_in": "r²SCAN+rVV10", "before_relaxation": {"source": "a calculated one from the Alexandria database", "space_group": "Pnma", "cell": {"a": 8.973, "b": 10.669, "c": 9.944}, "sites": [["Ba", "4c", 0.1539, 0.25, 0.0766], ["Ba", "8d", 0.0482, 0.5454, 0.3073], ["Ta", "4c", 0.2552, 0.25, 0.5246], ["P", "4c", 0.019, 0.25, 0.4157], ["P", "4c", 0.2037, 0.25, 0.7562], ["P", "8d", 0.1285, 0.5463, 0.9856]]}}, "values": {"formation_energy_eV_per_atom": -1.149, "energy_above_hull_meV_per_atom": 47, "cohesive_energy_eV_per_atom": 4.8, "band_gap_eV": 0.0, "states_at_fermi_level_per_eV_per_atom": 0.12, "unenhanced_sommerfeld_coefficient_mJ_per_K2_per_mol_of_atoms": 0.28, "density_g_per_cm3": 5.16, "volume_Å3_per_atom": 28.86, "magnetic_order": "none", "formation_energy_with_spin_orbit_eV_per_atom": -1.148, "band_gap_with_spin_orbit_eV": 0.0, "states_at_fermi_level_with_spin_orbit_per_eV_per_atom": 0.11, "dimensions_of_bonding": 3, "is_polar": false, "nearest_neighbours_Å": {"Ta–P": 2.33, "Ba–P": 3.14}, "neighbours": {"Ba1": "7 P at 3.20 to 3.49 Å", "Ba2": "7 P at 3.14 to 3.52 Å", "Ta": "4 P (1 at 2.33, 1 at 2.36 and 2 at 2.42 Å) [TaP₄ tetrahedron, angles 104 to 126°]", "P1": "1 Ta at 2.36 Å and 6 Ba at 3.22 to 3.52 Å", "P2": "1 Ta at 2.33 Å and 5 Ba (2 at 3.14, 2 at 3.18 and 1 at 3.20 Å)", "P3": "1 Ta at 2.42 Å, 1 P at 2.52 Å (Ta–P–P 136°) and 5 Ba at 3.27 to 3.48 Å"}, "shortest_distances_of_other_pairs_Å": {"Ba–Ta": 3.69, "Ba–Ba": 3.96}, "lowest_mixture_of_other_formulas": [{"formula": "Ba5P4", "space_group": "Cmce", "share_of_atoms": 0.422, "formation_energy_eV_per_atom": -1.291, "structure_is_from": "the Materials Project"}, {"formula": "Ba3P4", "space_group": "Fdd2", "share_of_atoms": 0.328, "formation_energy_eV_per_atom": -1.186, "structure_is_from": "the Materials Project"}, {"formula": "TaP", "space_group": "I4_1md", "share_of_atoms": 0.25, "formation_energy_eV_per_atom": -1.046, "structure_is_from": "the Materials Project"}], "energy_above_that_mixture_meV_per_atom": 47}, "notes_on_the_results": {"notes": ["Through its 7 P, Ba1 shares faces with 6 Ba, edges with 2 Ba and 1 Ta, and corners with 8 Ba and 5 Ta. Through its 7 P, Ba2 shares faces with 4 Ba, edges with 4 Ba and 3 Ta, and corners with 10 Ba and 1 Ta. Through its 4 P, Ta shares edges with 7 Ba, and corners with 7 Ba.", "No moments survive from a start with parallel spins.", "With spin–orbit coupling it has no gap, as the last band that the electrons could fill and the next overlap by at least 0.05 eV. Without it there is none, as they overlap by at least 0.07 eV. The two overlaps come from different k-points, so a change in them needn't all be the coupling's."], "on_the_method": {"known_error": "On compounds with a large volume per atom in our tests, it missed measured formation enthalpies by 0.06 eV per atom and volumes by 1.7% on average. Its competing phases and elements may have used any of our builds. Put on one zero, their energies agreed within 0.13 meV per atom in nine of ten, but about one magnetic run in fifty ended in another state."}}, "run_times": {"relaxation_and_ground_state": ["The learned potential PET-MAD, first guess at the structure, which DFT may not use (32 atoms): 17 s on 4 vCPUs (AMD EPYC).", "r²SCAN+rVV10 single point, 4 runs (32 atoms): from 10 s (3×3×3 k-mesh, spin-polarised) to 25 s (120 k-points) on 16 vCPUs (AMD EPYC), summing to 65 s.", "r²SCAN+rVV10 relaxation, 2 runs (32 atoms): 27 s (24 k-points, 6 steps) and 28 s (54 k-points, 4 steps) on 16 vCPUs (AMD EPYC).", "r²SCAN+rVV10 single point with band energies (32 atoms, 54 k-points, bands at 84 k-points): 58 s on 16 vCPUs (AMD EPYC).", "r²SCAN+rVV10 single point with density of states (32 atoms, 36 k-points, 288-point k-mesh for the density of states): 44 s on 16 vCPUs (AMD EPYC).", "r²SCAN+rVV10+SOC single point with density of states (32 atoms, 36 k-points, 288-point k-mesh for the density of states): 2.0 min on 16 vCPUs (AMD EPYC).", "r²SCAN+rVV10+SOC single point with band energies (32 atoms, 36 k-points, bands at 12 k-points): 40 s on 16 vCPUs (AMD EPYC).", "Together these used 1.7 vCPU-hours."]}}